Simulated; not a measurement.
{"property": "capture of carriers at a defect's level", "host": "α-Al₂O₃", "formula": "Al2O3", "space_group": "R-3c", "defect": "Hf on a site of Al next to Y on a site of Al", "symbol": "Hf_Al–Y_Al", "level": "(0/-1)", "method": "Every value is calculated by DFT, and not measured, in our plane-wave PAW DFT code. Each is under its method's name: the screened hybrid HSE06; DD-r²SCAN, which is r²SCAN with a share of 1/ε∞ = 0.322 of unscreened exact exchange; the middle-range hybrid HISS; or plain r²SCAN, whose gap is too narrow. The cell has 190 sites, on r²SCAN's lattice, with one mean-value k-point and smooth cutoffs centred on 510 eV (HSE06 and HISS) and 540 eV (DD-r²SCAN and r²SCAN). Each charge's start came from a search of many sites, shapes and spins in r²SCAN and HSE06, on an earlier build. HSE06 relaxed those starts. To find two states that a downhill path joins, one charge's structure is then given the other charge and relaxed. Each method relaxed both states at those spins, and followed each along the line through the minima, with closed shells kept unpolarised. Lower electronic states were searched for at both minima's structures, and not at the other points. The points take a looser SCF tolerance than the default, which moved a test's energy by under 0.2 meV. Where the carrier leaves its orbital on the defect, the difference of the two curves is extended as a straight line. Levels have Kumagai and Oba's correction (Phys. Rev. B 89, 195205), and count from that method's own band edges. The ions beyond the cell are added, as a second vibration that a point charge displaces, to the relaxation energies, Huang–Rhys factors, light, barriers and cross-sections. Cross-sections follow Alkauskas, Yan and Van de Walle (Phys. Rev. B 90, 075202), on each method's anharmonic curves. All take HSE06's electron–phonon coupling with the bands within 26 meV of the edge, uncorrected for the cell's charge, and a point charge's Sommerfeld factor at HSE06's harmonic mean mass. That analysis is by our own code. There is no spin–orbit coupling, dispersion term, vibrational entropy or narrowing of the gap by vibrations.", "lab_check": {"result": "This kind missed most of the marks that were set before it was compared with measurements. Only its levels passed. The figures are HSE06's, mostly for Si, Ge and GaN, and no gate oxide or silicon nitride was checked.", "levels": "Passed in HSE06 and DD-r²SCAN, and missed in the other two. 55 of 57 were found, and missed by 0.13 eV on average (10% of the gap), and by up to 0.67. DD-r²SCAN's missed by 0.13, HISS's by 0.18 and r²SCAN's by 0.28. Differences within a host missed by 0.14 eV, which is 90% of their mean size, though those over 0.2 eV had the right sign in 93% of pairs. The only three in oxides (Ga₂O₃ and ZnO) were all about 0.4 eV too shallow (34 to 71% of their depth). HSE06's gaps of GaN and AlN are 8% too narrow, and the other hybrids' 5 to 16% too wide. Oxides' gaps may be further off.", "relaxation_energies": "Missed. 20 were too large by 0.17 eV on average (53% of the measured mean), as an offset and not a factor, and the other hybrids' were larger still. In GaN about 0.07 eV of that comes from how the measured ones are defined. Changes within a host were good to 28%, and those over 0.1 eV had the right sign in 96% of pairs. Ten phonon energies were 37% too low, largely as they leave out the ions beyond the cell.", "light": "Missed. All 16 energies were too low, by 0.45 eV on average (17%; DD-r²SCAN's missed by 12% and HISS's by 11%) and by up to 1.3 in ZnO, though changes over 0.2 eV within a host all had the right sign. Ten widths in GaN were within 11% on average, but their order was unreliable.", "cross_sections": "Missed badly. 30 of 44 got a value. The 16 that release under three times their relaxation energy were off by a median factor of 10, and by up to 10⁵. The other 14 were off by a median factor of about 6,000, and by up to 10¹⁰ or more, nearly all too low, as were all 7 at attractive centres.", "barriers": "Missed. The cross-sections' own had a value for only 11, which missed by 0.02 eV on average, or as much as their size. Of the 16 classical barriers on the curves, 8 were under 0.1 eV, and the rest were 0.12 to 2.3 eV. So a high barrier or a small cross-section here doesn't show that the real capture is slow."}, "known_error": "A random sample, of 69 levels of 25 defects, was repeated in HSE06 in a cell about twice as large, at one k-point. In gaps over 2 eV the levels moved by 0.3% of the gap on average, the relaxation energies by 1.5% of their mean and the barriers by 5% of theirs. In narrower gaps those were 1.3%, 7% and 27%, the last mostly in a few cases. Cross-sections typically moved under twofold, but at worst by over 10⁵ (in Ge). By the later, fuller set of those repeats, about one in nine distances between the minima, and one in seven Huang–Rhys factors, moved by 10% or more. Searching 26 crossings in all coordinates changed their barriers by about 20% of their mean, and lowered 5 by over 0.1 eV. In a small cell, VASP's HSE06 repeated 172 sums of the two relaxation energies to 0.3% of their mean in the wider gaps, and to 0.5% in the narrower. In one more it ended in another electronic state, and was 55% higher. A barrier that rests on an extended curve is rough. Searching 61 defects again, with three times the random moves, found a lower state at 7 of their 183 stable charges (4%).", "definitions": "Q is the mass-weighted distance along the straight line from the higher charge's minimum (x = 0) to the lower's (x = 1). A charge's relaxation energy is its energy at the other's structure above its own minimum. Its phonon energy is from the cell's curvature along Q about that minimum, and its Huang–Rhys factor counts the phonons in its relaxation. A barrier on the curves is the least classical energy at which the two states meet, with the carrier at its band's edge. Tunnelling or a crossing off the line can make a real activation energy far lower, and a repulsive centre's field adds to it. Marcus's is (released − λ)²/4λ, for the mean relaxation energy λ, where the two are within twofold. A capture is inverted if it releases more than the final charge's relaxation energy. Light's energies are vertical ones, between the level and that band's edge. They're given where they lie in the gap and both charges keep the carrier on the defect, and don't show that it glows. A width is at half height, for a Gaussian. It takes one vibration along the line for all those in the cell, and so is narrower than they would give wherever soft and stiff ones both take part. A cross-section is for direct capture by many phonons alone, into one final structure, and is the coefficient over √(3kT/m), with the density-of-states mass. It leaves out capture through excited or hydrogen-like states, other vibrations, Auger capture and light, so a real one can be far larger. The carrier is taken to be in its band, though many oxides trap holes by themselves. A host's atom between the sites, with an empty site beside it, has sometimes just swung aside by about 1 Å, with its bonds whole. A small v is a vacancy.", "notes_with_values_in_HSE06_unless_they_name_another_method": ["Some of these results are doubtful; see the notes after them."], "band_gap_eV": {"HSE06": 8.11, "DD-r²SCAN": 10.15, "HISS": 9.45, "r²SCAN": 7.15}, "level_above_valence_band_eV": {"HSE06": 7.13, "DD-r²SCAN": 8.36, "HISS": 7.92, "r²SCAN": 6.38}, "distance_between_the_minima_u½Å": {"HSE06": 4.5, "DD-r²SCAN": 4.61, "HISS": 4.67, "r²SCAN": 4.34}, "longest_move_of_an_atom_Å": {"HSE06": 0.6, "DD-r²SCAN": 0.58, "HISS": 0.6, "r²SCAN": 0.58}, "part_of_each_relaxation_energy_from_ions_beyond_the_cell_eV": 0.39, "states": [{"charge": 0, "net_spin_μB": 1, "structure_in_HSE06": "One Y lies 0.33 Å from a 6-fold site of Al, with 7 O at 2.07 to 3.03 Å. One Hf lies on a 6-fold site of Al, with 6 O at 2.01 to 2.18 Å. Those two atoms are 3.22 Å apart.", "relaxation_energy_eV": {"HSE06": 2.02, "DD-r²SCAN": 2.08, "HISS": 2.13, "r²SCAN": 1.92}, "phonon_energy_meV": {"HSE06": 34, "DD-r²SCAN": 34, "HISS": 34, "r²SCAN": 34}, "Huang_Rhys_factor": {"HSE06": 51.0, "DD-r²SCAN": 54.0, "HISS": 54.0, "r²SCAN": 49.0}}, {"charge": -1, "net_spin_μB": 0, "structure_in_HSE06": "One Y lies 0.36 Å from a 6-fold site of Al, with 6 O at 2.08 to 2.35 Å. One Hf lies on a 6-fold site of Al, with 6 O at 1.96 to 2.29 Å. Those two atoms are 3.13 Å apart. Of the host's other atoms, these have drawn apart: Al–O from 1.97 to 2.61 Å.", "relaxation_energy_eV": {"HSE06": 1.37, "DD-r²SCAN": 1.49, "HISS": 1.52, "r²SCAN": 1.26}, "phonon_energy_meV": {"HSE06": 33, "DD-r²SCAN": 33, "HISS": 34, "r²SCAN": 32}, "Huang_Rhys_factor": {"HSE06": 33.0, "DD-r²SCAN": 37.0, "HISS": 37.0, "r²SCAN": 31.0}}], "electron_capture": {"reaction": "Hf_Al–Y_Al(0) + e⁻ → Hf_Al–Y_Al(-1)", "centre": "neutral", "energy_released_eV": {"HSE06": 0.99, "DD-r²SCAN": 1.79, "HISS": 1.53, "r²SCAN": 0.77}, "barrier_on_the_curves_eV": {"HSE06": 0.06, "DD-r²SCAN": 0.04, "HISS": 0.0}, "Marcus's_barrier_eV": {"HSE06": 0.07, "DD-r²SCAN": 0.0, "HISS": 0.01, "r²SCAN": 0.11}, "emitted_light_eV": {"DD-r²SCAN": 0.3}, "absorbed_light_that_frees_the_carrier_eV": {"HSE06": 3.0, "DD-r²SCAN": 3.87, "HISS": 3.66, "r²SCAN": 2.69}, "doubts_on_the_cross_section": "With the coupling at Hf_Al–Y_Al(0) instead, HSE06 gives 6e-16 cm².", "direct_multiphonon_cross_section_at_300_K_cm²": {"HSE06": 1.9e-14, "DD-r²SCAN": 3.2e-14, "HISS": 8.3e-14, "r²SCAN": 4.7e-15}, "its_range_among_the_hybrids_in_decades": 0.6, "in_HSE06": {"coupling_eV_per_u½Å": 0.053, "coupling_taken_at": "Hf_Al–Y_Al(-1)", "Sommerfeld_factor_at_300_K": 1.0, "coefficient_at_300_K_cm³_per_s": 3.6e-07, "cross_section_cm²": {"150 K": 2.4e-14, "450 K": 1.8e-14}, "its_activation_energy_near_300_K_eV": -0.01}}, "hole_capture": {"reaction": "Hf_Al–Y_Al(-1) + h⁺ → Hf_Al–Y_Al(0)", "centre": "attractive", "energy_released_eV": {"HSE06": 7.13, "DD-r²SCAN": 8.36, "HISS": 7.92, "r²SCAN": 6.38}, "barrier_on_the_curves_eV": {"HSE06": "over 2.5", "DD-r²SCAN": "over 2.5", "HISS": "over 2.5", "r²SCAN": "over 2.5"}, "Marcus's_barrier_eV": {"HSE06": "over 2.5", "DD-r²SCAN": "over 2.5", "HISS": "over 2.5", "r²SCAN": "over 2.5"}, "emitted_light_eV": {"HSE06": 5.11, "DD-r²SCAN": 6.28, "HISS": 5.78, "r²SCAN": 4.46}, "its_width_at_0_K_eV": {"HSE06": 0.65, "DD-r²SCAN": 0.66, "HISS": 0.67, "r²SCAN": 0.65}, "absorbed_light_that_frees_the_carrier_eV": {"DD-r²SCAN": 9.85, "HISS": 9.43}, "doubts_on_the_cross_section": "In HSE06 the capture releases over three times its relaxation energy, where one vibration gives far too little, and other routes usually take over. An attractive centre often captures much faster through its hydrogen-like states.", "direct_multiphonon_cross_section_at_300_K_cm²": {"HSE06": "under 1e-24", "DD-r²SCAN": "under 1e-24", "HISS": "under 1e-24", "r²SCAN": "under 1e-24"}, "in_HSE06": {"coupling_eV_per_u½Å": 0.012, "coupling_taken_at": "Hf_Al–Y_Al(0)", "Sommerfeld_factor_at_300_K": 15.0}}, "agreement_between_methods": {"the_level_lies": {"in the gap's upper half": "HSE06, DD-r²SCAN, HISS and r²SCAN"}, "the_lower_barrier_on_the_curves_is": {"the electron's": "HSE06, DD-r²SCAN, HISS and r²SCAN"}, "the_electron's_capture_is": {"not inverted": "HSE06 and r²SCAN", "inverted": "DD-r²SCAN and HISS"}, "the_hole's_capture_is": {"inverted": "HSE06, DD-r²SCAN, HISS and r²SCAN"}, "range_of_λ_among_the_hybrids_as_percent_of_its_mean": 7}, "atoms_in_HSE06": {"orbital_that_takes_the_carrier": "By Löwdin's projections at x = 0.5 and one k-point, which can make like atoms differ, it has 45% on Hf1 (mostly d), 22% on Y1 (mostly d), 8% on Al2 (mostly p) and 6% on O2 (mostly p), and 1% on the half of the atoms that is furthest from the defect.", "bonds_and_near_distances_that_change_most_Å_from_0_to_-1": ["Al2–O2 2.015 → 2.613", "O7–Y1 3.093 → 3.224", "O7–Al1 2.086 → 1.956", "Al3–O6 1.942 → 1.814", "O12–Al2 1.905 → 2.029", "O8–Hf1 2.175 → 2.292"], "columns": "atom | place at x = 0, in Å from the defect's middle | move to x = 1, in Å | moments at x = 0 and 1, in μB | Bader charges likewise", "nearest_atoms": ["Y1 | -0.03 -1.31 -0.94 | -0.06 -0.01 0.02 | 0.15 0.00 | 2.10 2.04", "Hf1 | 0.03 1.31 0.94 | -0.17 -0.08 -0.02 | 0.49 0.00 | 2.29 1.75", "O1 | 1.84 1.25 1.80 | -0.07 -0.03 0.01 | 0.01 0.00 | -1.63 -1.66", "O2 | -1.11 -0.13 1.88 | 0.30 0.20 0.48 | 0.07 0.00 | -1.67 -1.61", "O3 | 1.08 0.41 -0.59 | -0.05 -0.01 0.05 | 0.04 0.00 | -1.58 -1.56", "O4 | -0.87 2.98 1.76 | 0.01 0.01 0.00 | 0.03 0.00 | -1.64 -1.65", "O5 | 1.04 -3.01 -0.39 | 0.00 0.01 0.01 | 0.00 0.00 | -1.66 -1.66", "O6 | -2.02 -1.50 -0.36 | -0.08 -0.12 -0.13 | 0.01 0.00 | -1.67 -1.70", "O7 | -1.56 1.34 -0.50 | 0.00 0.20 -0.13 | 0.03 0.00 | -1.66 -1.67", "O8 | 0.67 2.78 -0.53 | 0.01 0.01 -0.01 | 0.01 0.00 | -1.66 -1.68", "O9 | -0.75 -0.01 -2.67 | -0.02 0.01 0.01 | 0.00 0.00 | -1.68 -1.68", "O10 | 1.50 -1.42 -2.67 | -0.01 0.01 0.01 | 0.00 0.00 | -1.68 -1.68", "O11 | -0.84 -2.66 -2.64 | -0.01 -0.02 -0.02 | 0.00 0.00 | -1.68 -1.69", "Al1 | 0.01 1.47 -1.88 | -0.04 0.04 0.02 | 0.01 0.00 | 2.58 2.58", "Al2 | -2.54 0.00 0.47 | 0.12 -0.03 -0.17 | 0.03 0.00 | 2.59 2.40", "Al3 | -2.47 -2.77 -1.76 | -0.01 -0.03 -0.05 | 0.00 0.00 | 2.59 2.58", "O12 | -3.18 1.26 1.75 | 0.10 0.00 -0.03 | 0.00 0.00 | -1.73 -1.73", "O13 | 0.69 -0.11 3.88 | 0.13 -0.06 0.19 | 0.00 0.00 | -1.73 -1.72"]}, "curves_in_HSE06": {"columns": "x | Q in u½Å | the cell's energy in eV above its own minimum, of Hf_Al–Y_Al(0) | of Hf_Al–Y_Al(-1). Brackets mark a point that the curve leaves out, as one charge's electrons are changing their state there or before it, and a dash one that wasn't obtained.", "points": ["-0.75 | -3.38 | 2.639 | 4.075", "-0.58 | -2.63 | 1.436 | 2.823", "-0.41 | -1.85 | 0.635 | 1.947", "-0.25 | -1.11 | 0.207 | 1.419", "0.00 | 0.00 | 0.000 | 0.975", "0.17 | 0.75 | 0.069 | 0.799", "0.33 | 1.50 | 0.238 | 0.633", "0.50 | 2.25 | 0.471 | 0.439", "0.67 | 3.00 | 0.763 | 0.232", "0.83 | 3.75 | 1.136 | 0.066", "1.00 | 4.50 | 1.622 | 0.000", "1.25 | 5.63 | 2.619 | 0.184", "1.45 | 6.50 | 3.651 | 0.620", "1.65 | 7.45 | 5.035 | 1.412", "1.87 | 8.43 | 6.785 | 2.608"]}, "host_crystal": {"primitive_cell_Å": ["-4.7596 0.0000 0.0000", "2.3798 -4.1219 0.0000", "-2.3798 1.3740 4.3321"], "supercell_matrix": [[-2, -3, -1], [0, 2, -1], [3, 0, -1]], "nearest_image_Å": 12.7, "means_over_directions_in_r²SCAN": {"optical_permittivity": 3.1, "static_permittivity": 10.1, "mean_longitudinal_optical_phonon_meV": 108}, "masses_of_one_band_and_valley_in_HSE06": {"electron": {"density_of_states": 0.38, "harmonic_mean": 0.38}, "hole": {"density_of_states": 2.1, "harmonic_mean": 0.9}}}, "notes_on_the_results": {"notes_with_values_in_HSE06_unless_they_name_another_method": ["This Hf_Al–Y_Al(0) lies 0.28 eV above the lowest that was found at that charge, and so is metastable. The level between the two charges' lowest states is at 7.41 eV from the valence band's edge.", "At the other charge's structure Hf_Al–Y_Al(-1) has a lower electronic state than the one whose values are given: by 0.21 eV in DD-r²SCAN (net spin 2 μB) and 0.16 eV in HISS (net spin 2 μB).", "In HSE06 an atom moves by over 0.6 Å, so one straight vibration describes the change only roughly."]}, "run_times": ["HSE06 relaxation and search for lower electronic states in our DFT code, 4 runs (190 atoms): 27 to 118 s each on one H100.", "HSE06 in our DFT code: both charges' relaxations, the points of both curves, and the searches for lower electronic states (190 atoms): 238 s on one H100.", "HSE06 relaxation of the perfect supercell, and band edges in the primitive cell, in our DFT code (190 atoms): 22 s on one H200.", "HSE06 electron–phonon couplings with the band edges in our DFT code (190 atoms): 107 s on one H100.", "DD-r²SCAN in our DFT code: both charges' relaxations, the points of both curves, and the searches for lower electronic states (190 atoms): 479 s on one H100.", "DD-r²SCAN relaxation of the perfect supercell, and band edges in the primitive cell, in our DFT code (190 atoms): 14 s on one H200.", "HISS in our DFT code: both charges' relaxations, the points of both curves, and the searches for lower electronic states (190 atoms): 327 s on one H100.", "HISS relaxation of the perfect supercell, and band edges in the primitive cell, in our DFT code (190 atoms): 28 s on one H200.", "r²SCAN in our DFT code: both charges' relaxations, the points of both curves, and the searches for lower electronic states (190 atoms): 1,415 s on 32 vCPUs (AMD EPYC 9755).", "r²SCAN relaxation of the perfect supercell, and band edges in the primitive cell, in our DFT code (190 atoms): 12 s on 32 vCPUs (AMD EPYC)."]}